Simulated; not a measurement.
{"formula": "LiAlO2", "space_group": "P4_12_12", "property": "sound speeds, the Debye temperature, and rough estimates of the thermal conductivity", "method": {"name": "Christoffel's equation for sound, starting from the crystal as relaxed in PBEsol", "program": "dft", "run_in": "PBEsol", "by_quantity": ["Debye temperature, longitudinal speed of sound, transverse speed of sound: PBEsol, from the elastic constants"], "in_general": "The elastic constants, from strained cells in the ground state's own method, give the speeds and the Debye temperature. Cahill's model gives the conductivity of a glass, and Slack's formula a rough one for the crystal, with no scattering calculated and the anharmonicity guessed from Poisson's ratio. In our test on 51 measured crystals, with r²SCAN's elastic constants, Slack's was typically off by a factor of 2.6, either way. The ground state's own program gives the stresses. Our own scripts fit the elastic constants to them, and apply the published formulas."}, "structure": {"cell": {"a": 5.171, "c": 6.258}, "sites": [["Li", "4a", 0.1864, 0.1864, 0], ["Al", "4a", 0.8242, 0.8242, 0], ["O", "8b", 0.1651, 0.7926, 0.9794]], "relaxed_in": "PBEsol", "starting_structure": "a measured one from the Crystallography Open Database"}, "values": {"longitudinal_sound_speed_of_a_polycrystal_in_km/s": 7.86, "shear_sound_speed_of_a_polycrystal_in_km/s": 4.36, "Debye_mean_of_the_sound_speeds_in_km/s": 4.83, "highest_sound_speed_in_any_direction_in_km/s": 8.26, "lowest_sound_speed_in_any_direction_in_km/s": 3.48, "acoustic_impedance_of_a_polycrystal_in_MRayl": 20.6, "Debye_temperature_from_the_elastic_constants_in_K": 657, "least_lattice_thermal_conductivity_at_300_K_by_Cahill's_model_in_W/(m_K)": 1.45, "lattice_thermal_conductivity_at_300_K_by_Slack's_formula_in_W/(m_K)": 6.2}, "notes_on_the_results": {"notes": ["Sound, from the elastic constants by the DFT code's PBEsol: in a polycrystal 7.86 km/s lengthwise and 4.36 in shear, from a bulk modulus of 95.4 GPa, a shear modulus of 49.7 GPa and a density of 2.62 g/cm³. Its acoustic impedance is 20.6 MRayl.", "The three waves' speeds in km/s are 7.17, 4.88 and 4.75 along a; 8.09, 4.75 and 4.75 along c. Over all directions they range from 3.48 to 8.26.", "Debye temperature: 657 K, from a mean speed of 4.83 km/s, which is over the single crystal's directions and weights the slowest waves most.", "Cahill's model gives 1.45 W/(m K) at 300 K for the conductivity that its lattice would have as a glass, which is roughly the least that it could have.", "Slack's formula gives 6.2 W/(m K) at 300 K, for 16 atoms in the primitive cell and a Grüneisen parameter of 1.65, which is only guessed from Poisson's ratio, 0.28. No scattering of phonons was calculated."]}, "run_times": {"this_calculation": ["PBEsol relaxation in a fixed cell for the elastic constants, 2 runs (16 atoms, 108 k-points, 5 steps): 6 to 26 s each on 16 vCPUs.", "PBEsol relaxation in a fixed cell for the elastic constants, 3 runs (16 atoms, 108 k-points): from 5 s (1 step) to 12 s (5 steps) on 4 vCPUs, summing to 29 s.", "Together these used 10 vCPU-minutes."]}}